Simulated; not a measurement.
{"property": "capture of carriers at a defect's level", "host": "monoclinic HfO₂", "formula": "HfO2", "space_group": "P2_1/c", "defect": "Si on a site of Hf next to Ti on a site of Hf", "symbol": "Si_Hf–Ti_Hf", "level": "(0/-1)", "series": ["Capture at the levels of Si_Hf–Ti_Hf in monoclinic HfO₂", "Capture at the (0/-1) level of Si_Hf in monoclinic HfO₂, alone and with a neighbouring defect", "Capture at the (0/-1) level of Ti_Hf in monoclinic HfO₂, alone and with a neighbouring defect"], "method": "Every value is calculated by DFT, and not measured, in our plane-wave PAW DFT code. Each is under its method's name: the screened hybrid HSE06; DD-r²SCAN, which is r²SCAN with a share of 1/ε∞ = 0.22 of unscreened exact exchange; the middle-range hybrid HISS; or plain r²SCAN, whose gap is too narrow. The cell has 144 sites, on r²SCAN's lattice, with one mean-value k-point and smooth cutoffs centred on 510 eV (HSE06 and HISS) and 540 eV (DD-r²SCAN and r²SCAN). Each charge's start came from a search of many sites, shapes and spins in r²SCAN and HSE06, on an earlier build. HSE06 relaxed those starts. To find two states that a downhill path joins, one charge's structure is then given the other charge and relaxed. Each method relaxed both states at those spins, and followed each along the line through the minima, with closed shells kept unpolarised. Lower electronic states were searched for at both minima's structures, and not at the other points. The points take a looser SCF tolerance than the default, which moved a test's energy by under 0.2 meV. Where the carrier leaves its orbital on the defect, the difference of the two curves is extended as a straight line. Levels have Kumagai and Oba's correction (Phys. Rev. B 89, 195205), and count from that method's own band edges. The ions beyond the cell are added, as a second vibration that a point charge displaces, to the relaxation energies, Huang–Rhys factors, light, barriers and cross-sections. Cross-sections follow Alkauskas, Yan and Van de Walle (Phys. Rev. B 90, 075202), on each method's anharmonic curves. All take HSE06's electron–phonon coupling with the bands within 26 meV of the edge, uncorrected for the cell's charge, and a point charge's Sommerfeld factor at HSE06's harmonic mean mass. That analysis is by our own code. There is no spin–orbit coupling, dispersion term, vibrational entropy or narrowing of the gap by vibrations.", "lab_check": {"result": "This kind missed most of the marks that were set before it was compared with measurements. Only its levels passed. The figures are HSE06's, mostly for Si, Ge and GaN, and no gate oxide or silicon nitride was checked.", "levels": "Passed in HSE06 and DD-r²SCAN, and missed in the other two. 55 of 57 were found, and missed by 0.13 eV on average (10% of the gap), and by up to 0.67. DD-r²SCAN's missed by 0.13, HISS's by 0.18 and r²SCAN's by 0.28. Differences within a host missed by 0.14 eV, which is 90% of their mean size, though those over 0.2 eV had the right sign in 93% of pairs. The only three in oxides (Ga₂O₃ and ZnO) were all about 0.4 eV too shallow (34 to 71% of their depth). HSE06's gaps of GaN and AlN are 8% too narrow, and the other hybrids' 5 to 16% too wide. Oxides' gaps may be further off.", "relaxation_energies": "Missed. 20 were too large by 0.17 eV on average (53% of the measured mean), as an offset and not a factor, and the other hybrids' were larger still. In GaN about 0.07 eV of that comes from how the measured ones are defined. Changes within a host were good to 28%, and those over 0.1 eV had the right sign in 96% of pairs. Ten phonon energies were 37% too low, largely as they leave out the ions beyond the cell.", "light": "Missed. All 16 energies were too low, by 0.45 eV on average (17%; DD-r²SCAN's missed by 12% and HISS's by 11%) and by up to 1.3 in ZnO, though changes over 0.2 eV within a host all had the right sign. Ten widths in GaN were within 11% on average, but their order was unreliable.", "cross_sections": "Missed badly. 30 of 44 got a value. The 16 that release under three times their relaxation energy were off by a median factor of 10, and by up to 10⁵. The other 14 were off by a median factor of about 6,000, and by up to 10¹⁰ or more, nearly all too low, as were all 7 at attractive centres.", "barriers": "Missed. The cross-sections' own had a value for only 11, which missed by 0.02 eV on average, or as much as their size. Of the 16 classical barriers on the curves, 8 were under 0.1 eV, and the rest were 0.12 to 2.3 eV. So a high barrier or a small cross-section here doesn't show that the real capture is slow."}, "known_error": "A random sample, of 69 levels of 25 defects, was repeated in HSE06 in a cell about twice as large, at one k-point. In gaps over 2 eV the levels moved by 0.3% of the gap on average, the relaxation energies by 1.5% of their mean and the barriers by 5% of theirs. In narrower gaps those were 1.3%, 7% and 27%, the last mostly in a few cases. Cross-sections typically moved under twofold, but at worst by over 10⁵ (in Ge). By the later, fuller set of those repeats, about one in nine distances between the minima, and one in seven Huang–Rhys factors, moved by 10% or more. Searching 26 crossings in all coordinates changed their barriers by about 20% of their mean, and lowered 5 by over 0.1 eV. In a small cell, VASP's HSE06 repeated 172 sums of the two relaxation energies to 0.3% of their mean in the wider gaps, and to 0.5% in the narrower. In one more it ended in another electronic state, and was 55% higher. A barrier that rests on an extended curve is rough. Searching 61 defects again, with three times the random moves, found a lower state at 7 of their 183 stable charges (4%).", "definitions": "Q is the mass-weighted distance along the straight line from the higher charge's minimum (x = 0) to the lower's (x = 1). A charge's relaxation energy is its energy at the other's structure above its own minimum. Its phonon energy is from the cell's curvature along Q about that minimum, and its Huang–Rhys factor counts the phonons in its relaxation. A barrier on the curves is the least classical energy at which the two states meet, with the carrier at its band's edge. Tunnelling or a crossing off the line can make a real activation energy far lower, and a repulsive centre's field adds to it. Marcus's is (released − λ)²/4λ, for the mean relaxation energy λ, where the two are within twofold. A capture is inverted if it releases more than the final charge's relaxation energy. Light's energies are vertical ones, between the level and that band's edge. They're given where they lie in the gap and both charges keep the carrier on the defect, and don't show that it glows. A width is at half height, for a Gaussian. It takes one vibration along the line for all those in the cell, and so is narrower than they would give wherever soft and stiff ones both take part. A cross-section is for direct capture by many phonons alone, into one final structure, and is the coefficient over √(3kT/m), with the density-of-states mass. It leaves out capture through excited or hydrogen-like states, other vibrations, Auger capture and light, so a real one can be far larger. The carrier is taken to be in its band, though many oxides trap holes by themselves. A host's atom between the sites, with an empty site beside it, has sometimes just swung aside by about 1 Å, with its bonds whole. A small v is a vacancy.", "notes_with_values_in_HSE06_unless_they_name_another_method": ["In this host HSE06 traps a hole with no defect, about 0.11 eV from its band's edge. So a defect binds one only by as much as its level is deeper than that.", "Some of these results are doubtful; see the notes after them."], "band_gap_eV": {"HSE06": 5.72, "DD-r²SCAN": 6.58, "HISS": 6.58, "r²SCAN": 4.59}, "level_above_valence_band_eV": {"HSE06": 3.63, "DD-r²SCAN": 3.93, "HISS": 3.78, "r²SCAN": 3.2}, "distance_between_the_minima_u½Å": {"HSE06": 1.65, "DD-r²SCAN": 1.67, "HISS": 1.67, "r²SCAN": 1.56}, "longest_move_of_an_atom_Å": {"HSE06": 0.12, "DD-r²SCAN": 0.12, "HISS": 0.13, "r²SCAN": 0.11}, "part_of_each_relaxation_energy_from_ions_beyond_the_cell_eV": 0.28, "states": [{"charge": 0, "net_spin_μB": 0, "structure_in_HSE06": "One Si lies 0.78 Å from a 7-fold site of Hf, with 4 O at 1.64 to 1.72 Å. One Ti lies on a 7-fold site of Hf, with 7 O at 1.85 to 2.37 Å. Those two atoms are 2.85 Å apart.", "relaxation_energy_eV": {"HSE06": 1.03, "DD-r²SCAN": 1.06, "HISS": 1.12, "r²SCAN": 0.91}, "phonon_energy_meV": {"HSE06": 50, "DD-r²SCAN": 50, "HISS": 52, "r²SCAN": 48}, "Huang_Rhys_factor": {"HSE06": 18.0, "DD-r²SCAN": 19.0, "HISS": 19.0, "r²SCAN": 16.0}}, {"charge": -1, "net_spin_μB": 1, "structure_in_HSE06": "One Si lies 0.78 Å from a 7-fold site of Hf, with 4 O at 1.64 to 1.72 Å and 1 Ti at 2.83 Å. One Ti lies on a 7-fold site of Hf, with 7 O at 2.00 to 2.32 Å and 1 Si at 2.83 Å. Those two atoms are 2.83 Å apart.", "relaxation_energy_eV": {"HSE06": 1.06, "DD-r²SCAN": 1.11, "HISS": 1.17, "r²SCAN": 0.92}, "phonon_energy_meV": {"HSE06": 48, "DD-r²SCAN": 48, "HISS": 50, "r²SCAN": 46}, "Huang_Rhys_factor": {"HSE06": 20.0, "DD-r²SCAN": 20.0, "HISS": 21.0, "r²SCAN": 17.0}}], "electron_capture": {"reaction": "Si_Hf–Ti_Hf(0) + e⁻ → Si_Hf–Ti_Hf(-1)", "centre": "neutral", "energy_released_eV": {"HSE06": 2.09, "DD-r²SCAN": 2.65, "HISS": 2.8, "r²SCAN": 1.39}, "barrier_rests_on_an_extended_curve_in": "r²SCAN", "barrier_on_the_curves_eV": {"r²SCAN": 0.06}, "Marcus's_barrier_eV": {"HSE06": 0.26, "DD-r²SCAN": 0.57, "HISS": 0.59, "r²SCAN": 0.06}, "emitted_light_eV": {"HSE06": 1.03, "DD-r²SCAN": 1.55, "HISS": 1.62, "r²SCAN": 0.47}, "its_width_at_0_K_eV": {"HSE06": 0.59, "DD-r²SCAN": 0.6, "HISS": 0.63}, "absorbed_light_that_frees_the_carrier_eV": {"HSE06": 3.12, "DD-r²SCAN": 3.72, "HISS": 3.92, "r²SCAN": 2.3}, "direct_multiphonon_cross_section_at_300_K_cm²": {"HSE06": 3.7e-17, "DD-r²SCAN": 1.7e-19, "HISS": 1.3e-19, "r²SCAN": 1.8e-15}, "its_range_among_the_hybrids_in_decades": 2.5, "in_HSE06": {"coupling_eV_per_u½Å": 0.032, "coupling_taken_at": "Si_Hf–Ti_Hf(-1)", "Sommerfeld_factor_at_300_K": 1.0, "coefficient_at_300_K_cm³_per_s": 3.5e-10, "cross_section_cm²": {"150 K": 2.5e-17, "450 K": 7.2e-17}, "its_activation_energy_near_300_K_eV": 0.03}}, "hole_capture": {"reaction": "Si_Hf–Ti_Hf(-1) + h⁺ → Si_Hf–Ti_Hf(0)", "centre": "attractive", "energy_released_eV": {"HSE06": 3.63, "DD-r²SCAN": 3.93, "HISS": 3.78, "r²SCAN": 3.2}, "Marcus's_barrier_eV": {"HSE06": 1.6, "DD-r²SCAN": 1.86, "HISS": 1.51, "r²SCAN": 1.43}, "emitted_light_eV": {"HSE06": 2.6, "DD-r²SCAN": 2.86, "HISS": 2.66, "r²SCAN": 2.29}, "its_width_at_0_K_eV": {"HSE06": 0.56, "DD-r²SCAN": 0.57, "HISS": 0.59, "r²SCAN": 0.53}, "absorbed_light_that_frees_the_carrier_eV": {"HSE06": 4.69, "DD-r²SCAN": 5.03, "HISS": 4.95, "r²SCAN": 4.12}, "doubts_on_the_cross_section": "In HSE06 the capture releases over three times its relaxation energy, where one vibration gives far too little, and other routes usually take over. The coupling along the line is very weak, as it is where symmetry forbids it, so other vibrations, or a band just past the edge, may carry the capture. An attractive centre often captures much faster through its hydrogen-like states.", "direct_multiphonon_cross_section_at_300_K_cm²": {"HSE06": "under 1e-24", "DD-r²SCAN": "under 1e-24", "HISS": "under 1e-24", "r²SCAN": "under 1e-24"}, "in_HSE06": {"coupling_eV_per_u½Å": 0.0011, "coupling_taken_at": "Si_Hf–Ti_Hf(0)", "Sommerfeld_factor_at_300_K": 15.0}}, "agreement_between_methods": {"the_level_lies": {"in the gap's upper half": "HSE06, DD-r²SCAN, HISS and r²SCAN"}, "the_lower_barrier_on_the_curves_is": {"the electron's": "HSE06, DD-r²SCAN, HISS and r²SCAN"}, "the_electron's_capture_is": {"inverted": "HSE06, DD-r²SCAN, HISS and r²SCAN"}, "the_hole's_capture_is": {"inverted": "HSE06, DD-r²SCAN, HISS and r²SCAN"}, "range_of_λ_among_the_hybrids_as_percent_of_its_mean": 10}, "atoms_in_HSE06": {"orbital_that_takes_the_carrier": "By Löwdin's projections at x = 0.5 and one k-point, which can make like atoms differ, it has 84% on Ti1 (mostly d), and 1% on the half of the atoms that is furthest from the defect.", "bonds_and_near_distances_that_change_most_Å_from_0_to_-1": ["O5–Ti1 1.848 → 1.998", "Hf2–O7 2.335 → 2.218", "O7–Ti1 2.009 → 2.118", "Hf1–O5 2.169 → 2.064", "O8–Ti1 2.107 → 2.206", "O6–Ti1 1.965 → 2.062"], "columns": "atom | place at x = 0, in Å from the defect's middle | move to x = 1, in Å | moments at x = 0 and 1, in μB | Bader charges likewise", "nearest_atoms": ["Si1 | 0.99 -0.44 0.93 | 0.01 -0.01 0.01 | 0.00 0.01 | 3.27 3.27", "Ti1 | -0.99 0.44 -0.93 | -0.01 -0.05 0.05 | 0.00 0.87 | 2.41 2.08", "O1 | 0.39 -1.51 2.01 | 0.01 -0.01 0.02 | 0.00 0.00 | -1.55 -1.55", "O2 | -0.01 0.87 1.01 | 0.03 -0.01 0.04 | 0.00 0.01 | -1.51 -1.54", "O3 | 0.49 -0.83 -0.60 | 0.01 -0.09 0.04 | 0.00 0.01 | -1.49 -1.52", "O4 | 2.57 -1.01 0.57 | 0.03 0.02 0.02 | 0.00 0.00 | -1.55 -1.55", "O5 | 0.18 1.75 -1.51 | 0.01 0.11 -0.02 | 0.00 0.01 | -1.27 -1.35", "O7 | -1.60 -1.00 -2.18 | -0.01 -0.10 -0.07 | 0.00 0.01 | -1.35 -1.40", "O8 | -2.08 1.42 -2.44 | -0.04 0.02 -0.02 | 0.00 0.01 | -1.37 -1.40", "O9 | -2.05 -1.20 0.41 | -0.02 -0.01 0.00 | 0.00 0.01 | -1.39 -1.39", "Hf1 | 1.95 2.97 -1.22 | -0.04 -0.01 -0.01 | 0.00 0.00 | 2.77 2.76", "Hf2 | -0.52 -2.65 -3.44 | -0.02 0.01 0.00 | 0.00 0.00 | 2.77 2.77"]}, "curves_in_HSE06": {"columns": "x | Q in u½Å | the cell's energy in eV above its own minimum, of Si_Hf–Ti_Hf(0) | of Si_Hf–Ti_Hf(-1). Brackets mark a point that the curve leaves out, as one charge's electrons are changing their state there or before it, and a dash one that wasn't obtained.", "points": ["-1.65 | -2.73 | 2.622 | –", "-1.24 | -2.05 | 1.418 | (3.608)", "-0.84 | -1.38 | 0.616 | 2.712", "-0.42 | -0.70 | 0.151 | 1.610", "0.00 | 0.00 | 0.000 | 0.779", "0.25 | 0.41 | 0.049 | 0.433", "0.50 | 0.83 | 0.193 | 0.190", "0.75 | 1.24 | 0.425 | 0.047", "1.00 | 1.65 | 0.742 | 0.000", "1.43 | 2.36 | 1.473 | 0.136", "1.91 | 3.15 | 2.546 | 0.595", "2.40 | 3.96 | 3.926 | 1.397", "2.92 | 4.81 | 5.673 | 2.601"]}, "host_crystal": {"primitive_cell_Å": ["5.1136 0.0000 -0.0068", "0.0000 5.1816 0.0000", "-0.8647 0.0000 5.2237"], "supercell_matrix": [[-1, 2, -1], [1, 2, 1], [2, -1, -1]], "nearest_image_Å": 12.4, "means_over_directions_in_r²SCAN": {"optical_permittivity": 4.55, "static_permittivity": 17.6, "mean_longitudinal_optical_phonon_meV": 83}, "masses_of_one_band_and_valley_in_HSE06": {"electron": {"density_of_states": 1.6, "harmonic_mean": 1.3}, "hole": {"density_of_states": 3.1, "harmonic_mean": 2.7}}}, "notes_on_the_results": {"notes_with_values_in_HSE06_unless_they_name_another_method": ["This Si_Hf–Ti_Hf(0) lies 0.05 eV above the lowest that was found at that charge. The level between the two charges' lowest states is at 3.68 eV from the valence band's edge.", "When the lowest Si_Hf–Ti_Hf(0) was given an electron, it relaxed to a state 0.19 eV above the lowest Si_Hf–Ti_Hf(-1)."]}, "run_times": ["HSE06 relaxation and search for lower electronic states in our DFT code, 4 runs (144 atoms): 28 to 57 s each on one H100.", "HSE06 in our DFT code: both charges' relaxations, the points of both curves, and the searches for lower electronic states (144 atoms): 340 s on one H100.", "HSE06 relaxation of the perfect supercell, and band edges in the primitive cell, in our DFT code (144 atoms): 19 s on one H200.", "HSE06 electron–phonon couplings with the band edges in our DFT code (144 atoms): 183 s on one H100.", "DD-r²SCAN in our DFT code: both charges' relaxations, the points of both curves, and the searches for lower electronic states (144 atoms): 359 s on one H100.", "DD-r²SCAN relaxation of the perfect supercell, and band edges in the primitive cell, in our DFT code (144 atoms): 17 s on one H200.", "HISS in our DFT code: both charges' relaxations, the points of both curves, and the searches for lower electronic states (144 atoms): 471 s on one H100.", "HISS relaxation of the perfect supercell, and band edges in the primitive cell, in our DFT code (144 atoms): 49 s on one H200.", "r²SCAN in our DFT code: both charges' relaxations, the points of both curves, and the searches for lower electronic states (144 atoms): 1,316 s on 32 vCPUs (AMD EPYC 9755).", "r²SCAN relaxation of the perfect supercell, and band edges in the primitive cell, in our DFT code (144 atoms): 20 s on 32 vCPUs (AMD EPYC)."]}